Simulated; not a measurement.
{"formula": "ZnGa2S4", "space_group": "I-4", "property": "point defect", "of": {"defect": "Gd on Zn's site"}, "method": {"name": "HSE06 supercell at one k-point, with the atoms held where r²SCAN left them after a search in PBEsol, and corrected for its size, with the 4f electrons of Gd held in the core, as many as Gd³⁺ has", "program": "VASP 6.6.1, with our DFT code for the band gap and the permittivities, and pydefect 0.10.1 for the correction", "known_error": "This sort of defect wasn't checked systematically, but donors' levels deeper than 0.1 eV were 0.3 eV from measured ones on average, and anion vacancies' 0.5 eV; any level at which the 4f shell of Gd gains or loses an electron is missing, and so is any charge that needs one."}, "notes": ["Charges from +1 to −3 were calculated, in a supercell of 56 atoms whose images lie 10.6 Å apart. There, at one mean-value k-point, away from Γ, VASP relaxed 20 defect structures with PBEsol, and then, with r²SCAN, the best at each charge that the defect held. A relaxation stops, often at its first step in the second functional, once it is predicted to gain under 4 meV more in the first or 8 meV in the second, and that gain is counted. One that runs out of steps may have up to 50 meV left. The size correction (after Kumagai and Oba) uses a static permittivity of 8.4 to 8.9 by axis.", "The 4f electrons of Gd are held in the core, so any band edge, level or trapping that they would bring is left out.", "This Gd has its usual valence at a charge of +1, so at −1 the last electrons may be trapped on the host's atoms beside it. Only the nearest neighbours are listed, so longer bonds may be left out.", "The remaining notes are on the crystal's structure and ground state.", "The gap in r²SCAN is typically 20 to 30% too narrow, by our tests."], "caution": "Some of these results are doubtful; see the notes after them.", "values": {"host_band_gap_eV": 3.54, "stable_charges": [1, -1], "transition_levels": [{"charges": "+1/-1", "above_valence_band_eV": 3.19, "below_conduction_band_eV": 0.35}]}, "structure": {"cell": {"a": 5.311, "c": 10.399}, "sites": [["Zn", "2a", 0, 0, 0], ["Ga", "2b", 0, 0, 0.5], ["Ga", "2c", 0, 0.5, 0.25], ["S", "8g", 0.241, 0.2503, 0.6301]], "relaxed_in": "r²SCAN", "starting_structure": "a calculated one from the Materials Project"}, "ground_state": {"method": "r²SCAN", "program": "our DFT code", "energy_above_hull_meV_per_atom": 0, "magnetic_order": "none"}, "notes_on_the_results": {"notes": ["VASP then ran HSE06 on four of the defect's structures and on the perfect cell, with the atoms held. Those are the states that were stable in r²SCAN or might become so, and the hybrid hasn't tested any other charge. The valence-band top is the perfect cell's highest level, moved by r²SCAN's step from its k-point to the true top, and the gap of 3.5 eV is HSE06's by our DFT code.", "As the Fermi level rises through the gap, the defect's charge goes from +1 to −1. (+1/−1) lies 3.19 eV above the valence-band top and 0.35 eV below the conduction-band bottom. It takes more than one electron at once (negative U), and there the charge 0 lies 0.26 eV higher.", "Counting from the valence-band top, the study from r²SCAN's energies, in the same gap, has (+1/−1) at 3.13 eV.", "At a charge of +1, it has 4 S at 2.61 Å, where Zn had 4 S at 2.34 Å. At a charge of −1, it has 4 S at 2.57 to 2.76 Å and 1 Ga at 2.89 Å, where Zn had 4 S at 2.34 Å, and lies 0.4 Å off the site, and one S atom has moved 0.8 Å away from the defect's site.", "HSE06 often makes so wide a gap too narrow, by a few tenths of an eV or, in the widest, by over 2 eV, so levels may lie further from one edge or both than is given, and one just inside the true gap may be missed."]}, "run_times": {"this_property": ["Our DFT code, r²SCAN single point (7 atoms, 75 k-points): 6 s on 4 vCPUs (AMD EPYC).", "Our DFT code, HSE06 single point with band energies (7 atoms, 75 k-points, bands at 3 k-points): 35 s on 16 vCPUs (AMD EPYC).", "Our DFT code, r²SCAN single point with band energies (7 atoms, 128 k-points, bands at 4 k-points): 7 s on 4 vCPUs (AMD EPYC).", "Our DFT code, r²SCAN DFPT Γ-point phonons, permittivity and Born charges with their ground state (7 atoms, 5×5×5 k-mesh, further k-points of its own for the field's response): 15 s on 16 vCPUs (AMD EPYC).", "pydefect, finite-size charge corrections, 30 runs: 2 to 5 s each on 4 vCPUs, summing to 81 s.", "Its runs, timed or not, include those on the perfect crystal, and the semilocal search for the defect's structures."]}}